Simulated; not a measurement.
{"formula": "VO2", "space_group": "Pmma", "property": "core-level binding energy in X-ray photoemission", "of": {"line": "V 2p3/2"}, "method": {"name": "HSE06 without the valence electrons' spin–orbit coupling, with a core electron taken out of one atom in a supercell of 96 atoms, and the valence electrons relaxed (ΔSCF)", "program": "dft", "known_error": "In our tests without moments, this calculation in HSE06 put 15 measured lines of elements past Ti too low by 0.4 to 2.8 eV, so only differences between one element's crystals should be set against measurements."}, "notes": ["Counted from the valence band's top, an energy tells as much of that top as of the atom's charge, and a spectrum that is counted from the Fermi level would lie higher.", "Whether the hole leaves its atom in the same spin state wasn't checked.", "The sites of V are numbered as the structure lists them, and a value without a site is the mean over its atoms.", "The energies are the calculation's own, with no measured line to set their scale. In the supercell, the DFT code's search for a lower state of the electrons was off. Satellites, vibrations and surfaces are left out.", "The remaining notes are on the crystal's structure and ground state.", "r²SCAN+U can choose the wrong magnetic order, or give one to a crystal that really has none.", "A U can give moments to a compound with one d electron that really has none, as it does the metal SrVO₃, and VO₂, whose ions really pair."], "values": {"binding_energy_from_the_valence_band_top_eV": 513.01, "binding_energy_from_the_valence_band_top_by_site_eV": {"V1": 513.08, "V2": 512.94}, "counted_from": "the valence band's top"}, "structure": {"cell": {"a": 6.251, "b": 2.984, "c": 6.343}, "sites": [["V", "2e", 0.25, 0, 0.2241], ["V", "2f", 0.25, 0.5, 0.7272], ["O", "2e", 0.25, 0, 0.542], ["O", "2e", 0.25, 0, 0.9459], ["O", "4j", 0.0479, 0.5, 0.2467]], "relaxed_in": "r²SCAN+U (U = 1 eV on V)", "starting_structure": "a calculated one from the Materials Project"}, "ground_state": {"method": "r²SCAN+U", "program": "dft", "energy_above_hull_meV_per_atom": 8, "magnetic_order": "ferromagnetic"}, "notes_on_the_results": {"notes": ["The spins were started in the crystal's ferromagnetic order, but without its U. The calculated moment on V, if it is real, would split the line into a multiplet. The hole's spin is lined up with it in the cheaper way, and only that one energy is given.", "The hole leaves the supercell charged. The DFT code adds 0.19 eV for its periodic images, with the electrons' permittivity of 9.9 to 11.5 that it gives in PBEsol+U.", "The remaining notes are on the crystal's structure and ground state.", "The crystal's relaxation began in space group P4_2/mnm with 6 atoms in the primitive cell, and didn't keep that symmetry.", "The crystal lies 8 meV per atom above another structure of this formula, one from our own calculations in space group P2_1/c."]}, "run_times": {"this_property": ["HSE06 single point (24 atoms, 32 k-points, spin-polarised): 3.8 min on 16 vCPUs (AMD EPYC).", "PBEsol+U DFPT permittivity and Born charges with their ground state (24 atoms, 128 k-points, 512-point k-mesh for the field's response in a reduced basis, spin-polarised): 7.0 min on 16 vCPUs (AMD EPYC).", "pydefect, image-charge correction: 2 s on 4 vCPUs (AMD EPYC).", "HSE06 ΔSCF core-level binding energy from a ground state and a core-hole run, 2 runs (96 atoms, 8 k-points, spin-polarised): 2.7 to 2.9 h each on 32 vCPUs (AMD EPYC).", "r²SCAN+U single point (24 atoms, 32 k-points, spin-polarised): 28 s on 4 vCPUs (AMD EPYC).", "r²SCAN+U single point (24 atoms, 128 k-points, spin-polarised): 12 s on 16 vCPUs (AMD EPYC).", "r²SCAN single point (24 atoms, 32 k-points, spin-polarised): 37 s on 4 vCPUs (AMD EPYC).", "r²SCAN ΔSCF core-level binding energy from a ground state and a core-hole run, 2 runs (96 atoms, 32 k-points, spin-polarised): 10 min each on 16 vCPUs (AMD EPYC).", "Together these used 190 vCPU-hours."]}}